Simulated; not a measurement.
{"formula": "In7Sn4Bi", "space_group": "C2/m", "property": "orbital make-up of the electronic states", "method": {"name": "r²SCAN, with Löwdin's projections of the states", "program": "our DFT code", "known_error": "In our tests on 61 crystals, our DFT code and VASP agreed within 0.05 eV on a centre and 1 point on a share nine times in ten, but another choice of orbitals often changes a share by 10 to 60% of itself, and typically moves a centre by 0.1 eV, or by 0.3 for an early metal's d and 0.7 for a metal's p."}, "notes": ["Our DFT code projects the states on free atoms' orbitals, made orthogonal by Löwdin's method, and our own script averages over energy, so counts and shares are approximate.", "A shell's centre is the mean energy of the middle 80% of its filled states, over all its element's atoms, and its marks are the means around their 10% and 90% points. Its count includes its share of the bonds, so a formally empty shell has one too.", "Energies are from the Fermi level, and states are counted down to −17 eV. A shell may have gaps between its marks, so its centre is a mean and needn't be a level. Weight in a distant band can pull a mark far out, and the centre too.", "Densities of states are of both spins, and are converged to about 5%, except beside narrow peaks and in dips. Those at the Fermi level are averaged over about 0.1 eV, so beside a steep edge they take in its tail.", "The rest of the states lies in shells that aren't named, such as most elements' outer s, or in no orbital, as between the atoms.", "These states are calculated without spin–orbit coupling, which would split Bi 6p, In 5p and Sn 5p.", "The remaining notes are on the crystal's structure and ground state.", "r²SCAN puts grey tin, the reference for Sn, about 0.1 eV per atom too far below white tin, the metal (against the real difference in Mehl et al., arXiv:2010.07168). So a metal's formation energy can be about 0.1 eV too high for each Sn atom, as our fit to measured intermetallics also finds, with a wide scatter. That changes its energy above the hull only where elemental Sn is a competing phase."], "structure": {"cell": {"a": 12.858, "b": 6.064, "c": 9.718, "beta": 119.35}, "sites": [["In", "2a", 0, 0, 0], ["In", "4i", 0.2453, 0, 0.997], ["In", "4i", 0.246, 0, 0.6583], ["In", "4i", 0.4969, 0, 0.6612], ["Sn", "4i", 0.0036, 0, 0.67], ["Sn", "4i", 0.2479, 0, 0.3299], ["Bi", "2b", 0, 0.5, 0]], "relaxed_in": "r²SCAN", "starting_structure": "a calculated one from the Alexandria database"}, "values": {"filled_shells": {"In 5s": {"electrons_per_atom": 1.3, "centre_eV": -4.86, "lower_mark_eV": -8.4, "upper_mark_eV": -1.4}, "In 5p": {"electrons_per_atom": 1.8, "centre_eV": -3.51, "lower_mark_eV": null, "upper_mark_eV": -0.5}, "Sn 5s": {"electrons_per_atom": 1.5, "centre_eV": -6.75, "lower_mark_eV": -9.4, "upper_mark_eV": -2.4}, "Sn 5p": {"electrons_per_atom": 2.4, "centre_eV": -2.77, "lower_mark_eV": -6.9, "upper_mark_eV": -0.5}, "Bi 6s": {"electrons_per_atom": 1.7, "centre_eV": -10.77, "lower_mark_eV": -11.6, "upper_mark_eV": -4.8}, "Bi 6p": {"electrons_per_atom": 3.1, "centre_eV": -2.75, "lower_mark_eV": -6.3, "upper_mark_eV": -0.6}}, "states_at_the_fermi_level_per_eV_per_atom": 0.46, "mean_states_per_eV_per_atom_in_ranges_from_the_fermi_level": {"−1.5 to 0 eV": 0.53, "−0.3 to 0 eV": 0.48, "0 to 0.3 eV": 0.46, "0 to 1.5 eV": 0.43}, "shares_at_the_fermi_level_percent": {"In 5p": 42, "Sn 5p": 33, "In 5s": 10, "Bi 6p": 8, "Sn 5s": 4, "Bi 6s": 1, "the rest": 2}, "states_at_the_fermi_level_per_eV_per_atom_of_its_element": {"In 5s": 0.079, "In 5p": 0.33, "Sn 5s": 0.057, "Sn 5p": 0.45, "Bi 6s": 0.038, "Bi 6p": 0.44}}, "ground_state": {"method": "r²SCAN", "program": "our DFT code", "energy_above_hull_meV_per_atom": 63, "magnetic_order": "none"}, "notes_on_the_results": {"notes": ["Part of In 5p lies far down, among the s bands, which pull its lower mark down to −9.0 eV, so that isn't given as a value.", "Within 1.5 eV of the Fermi level the density of states, per eV and atom and averaged over about 0.1 eV, is highest (0.56) at −0.85 eV. Within 1.5 eV of the Fermi level it is lowest (0.40) at +0.80 eV."]}, "run_times": {"this_property": ["Our DFT code, r²SCAN single point with density of states (12 atoms, 7×7×7 k-mesh, 13×13×13 k-mesh for the density of states): 88 s on 16 vCPUs (AMD EPYC)."]}}